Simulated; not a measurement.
{"fragment": "BHBr2", "formula": "BHBr2", "face": "Mo(111)", "about": "Part of a network of reactions for the thermal atomic layer deposition of Mo on itself. The slab was cut from the crystal at rev-vdW-DF2's lattice (a = 3.149 Å), and is 9.7 Å thick, with its lowest 50% of atoms held. In rev-vdW-DF2 its surface energy is 8% above that of the lowest face that was tried, (110). In rev-vdW-DF2's tests of this slab with Cl, CO and an adatom, a finer k-mesh than the energies' moved an energy of adsorption by up to 0.03 eV (1.5%), a wider cell (where the site was the same) by 0.010 eV (0.6%), and more held layers by 0.06 eV (3.7%), where the percentages are of those energies' mean size.", "method": "Plane-wave PAW DFT. rev-vdW-DF2 made the structures and vibrations, from starts that learned potentials proposed, and r²SCAN+rVV10, optB88-vdW and RPBE are single points on those structures. optB88-vdW is close kin to rev-vdW-DF2, so their agreement shows little, and RPBE has no dispersion, so it binds large fragments too weakly. A star marks what is adsorbed. Each fragment is alone in its cell on a clean face, where a film that grows is crowded and rough. Energies are electronic, with no zero-point energy unless they say so. The slab is Mo84, with its lowest 42 atoms held, in a cell of 1.20 nm² by 25 Å, with a dipole correction. Its k-mesh is 2×2 shifted for structures and 3×3 shifted for energies, which are extrapolated from a Gaussian smearing of 0.2 eV. Each energy had a search for lower electronic states. rev-vdW-DF2's also tested for a magnet, and the other methods have spin only where it found one. Free molecules and solids were relaxed in rev-vdW-DF2 too, in cells and meshes of their own, and each method has one cutoff for them and the slab. Atoms count as bonded within 1.22 times the sum of their covalent radii plus 0.1 Å, and hollows of different stacking aren't told apart. Wavenumbers are with the slab held still, so by the reduced mass the stretch of a bond to one of its atoms is too low, by up to about half where that atom is much the lighter.", "search": "The learned potential PET-MAD relaxed 112 starts, which were made by docking it at random sites. It then tried 64 changes to the lowest. Another learned potential relaxed 144 more starts. DFT relaxed 2 of the proposed structures.", "known_errors": ["Against 9 binding energies of H, O and small molecules on Ru, Rh and Ir, derived from measurements, the mean absolute error was 0.33 eV (29% of the mean size) in rev-vdW-DF2, 0.49 (43%) in r²SCAN+rVV10, 0.33 (29%) in optB88-vdW and 0.29 (25%) in RPBE. In rev-vdW-DF2, all of them were too strong. RPBE's error is mostly that of NH₃ and two alkanes, which it binds too weakly or not at all. In rev-vdW-DF2, 7 differences between them of over 0.2 eV (0.61 on average) were 25% off, and 100% had the right sign. So rev-vdW-DF2 missed our pass mark (0.2 eV and 25%, with differences under 50% off and 85% right in sign). Trends between faces are barely tested. No measured case had a halogen, a precursor or a large ligand, or was on Mo or a compound.", "A random 75 early fragments were searched again, about three times as hard and from another seed. In rev-vdW-DF2 that found a state over 0.1 eV lower (3% of a mean formation energy) in 6 of them, by at most 0.8 eV. The larger ones among them had had about 50 to 65 starts on PET-MAD, where later ones have 112."], "first_starts_that_became_something_else_on_PET-MAD": {"BH* + 2 Br*": 94, "BBr* + Br* + H*": 2}, "adsorption_energy_eV": {"reaction": "BHBr2(g) → BHBr2*", "rev-vdW-DF2": -2.9, "r²SCAN+rVV10": -3.21, "optB88-vdW": -2.9, "RPBE": -1.97, "range": "1.24 eV, 45% of their mean size (0.31 eV without RPBE)", "signs": "agree"}, "formation_energy_eV": {"reaction": "2 HBr(g) + BH3(g) → BHBr2* + 2 H2(g)", "rev-vdW-DF2": -4.46, "r²SCAN+rVV10": -4.77, "optB88-vdW": -4.46, "RPBE": -3.39, "range": "1.38 eV, 32% of their mean size (0.31 eV without RPBE)", "signs": "agree"}, "desorption": {"about": "Whole, by detailed balance with an ideal gas, assuming that every collision sticks with no barrier, on 15 sites a nm². It may react sooner. The adsorbate's atoms vibrate harmonically on a rigid slab, with imaginary modes and those under 50 cm⁻¹ raised to that, which understates the entropy of what is loosely bound.", "°C": [200, 300, 400], "rev-vdW-DF2_zero_point_change_on_adsorbing_eV": -0.02, "free_energy_of_adsorption_at_10_Pa_eV": {"rev-vdW-DF2": [-1.64, -1.38, -1.13], "r²SCAN+rVV10": [-1.95, -1.7, -1.44], "optB88-vdW": [-1.64, -1.38, -1.13], "RPBE": [-0.71, -0.45, -0.2]}, "log10_rate_constant_per_s": {"rev-vdW-DF2": [-13.7, -8.4, -4.8], "r²SCAN+rVV10": [-17.0, -11.2, -7.1], "optB88-vdW": [-13.7, -8.4, -4.8], "RPBE": [-3.8, -0.3, 2.2], "range": [13.2, 10.9, 9.3], "range_without_RPBE": [3.3, 2.8, 2.3]}}, "in_rev-vdW-DF2": {"bonded": "Br to 1 Mo (×2); B to 2 Mo; H to 1 Mo", "bonds_to_the_slab_Å": {"Br1–Mo(s)": [2.61], "B2–Mo(s)": [2.25, 2.55], "H3–Mo(s)": [2.04], "Br4–Mo(s)": [2.67]}, "own_bonds_Å": {"Br1–B2": 2.17, "B2–H3": 1.26, "B2–Br4": 2.15}, "bader_charge_e": -0.9, "bader_charges_e": {"Br1": -0.46, "B2": 0.62, "H3": -0.57, "Br4": -0.48}, "work_function_eV": {"clean": 4.27, "with_it": 4.4}, "d_band_centre_of_the_bonded_atoms_when_clean_eV": -0.12, "largest_move_of_a_slab_atom_Å": 0.13, "wavenumbers_cm-1": "28 51 55 110 131 147 310 361 457 767 1109 2050", "structure_Å": "Br1 0.00 0.00 2.55; B2 1.78 -0.56 1.44; H3 2.57 0.32 1.87; Br4 2.46 -2.33 2.46; Mo(s) -0.72 -0.61 0.11; Mo(s) 1.73 -1.10 -0.74; Mo(s) 3.41 0.86 0.09; Mo(s) 2.61 -3.54 0.09"}, "run_times": ["a search for a fragment's poses with the learned potential PET-MAD (88 atoms): 617 s on 16 vCPUs (AMD EPYC).", "relaxations with a learned potential, and not DFT (88 atoms): 16 s on one shared H100.", "rev-vdW-DF2 relaxation of a slab, 3 runs (84 to 88 atoms): 71 to 310 s each on 16 vCPUs (AMD EPYC, Intel Xeon).", "rev-vdW-DF2 single point on a slab, with a search for lower electronic states, 3 runs (84 to 88 atoms): 55 to 929 s each on 16 vCPUs (AMD EPYC, Intel Xeon).", "r²SCAN+rVV10 single point on a slab, with a search for lower electronic states, 2 runs (84 to 88 atoms): 183 to 730 s each on 16 vCPUs (AMD EPYC, Intel Xeon).", "optB88-vdW single point on a slab, with a search for lower electronic states, 2 runs (84 to 88 atoms): 81 to 172 s each on 16 vCPUs (Intel Xeon).", "RPBE single point on a slab, with a search for lower electronic states, 2 runs (84 to 88 atoms): 130 to 168 s each on 16 vCPUs (AMD EPYC, Intel Xeon).", "rev-vdW-DF2 force constants of an adsorbate by finite differences in the DFT code (88 atoms): 1,213 s on 16 vCPUs (Intel Xeon)."]}